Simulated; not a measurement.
{"formula": "CrO2", "space_group": "P4_2/mnm", "property": "sound speeds, the Debye temperature, and rough estimates of the thermal conductivity", "method": {"name": "Christoffel's equation for sound, starting from the crystal as relaxed in r²SCAN+D3", "program": "dft", "run_in": "r²SCAN+D3", "by_quantity": ["Debye temperature, longitudinal speed of sound, transverse speed of sound: r²SCAN+D3, from the elastic constants"], "in_general": "The elastic constants, from strained cells in the ground state's own method, give the speeds and the Debye temperature. Cahill's model gives the conductivity of a glass, and Slack's formula a rough one for the crystal, with no scattering calculated and the anharmonicity guessed from Poisson's ratio. In our test on 51 measured crystals, with r²SCAN's elastic constants, Slack's was typically off by a factor of 2.6, either way. The ground state's own program gives the stresses. Our own scripts fit the elastic constants to them, and apply the published formulas.", "caveats": ["The ground state's runs didn't search the filling of the open d or f shell, so a state of lower energy, perhaps with a gap, may have been missed."]}, "values": {"longitudinal_sound_speed_of_a_polycrystal_in_km/s": 9.24, "shear_sound_speed_of_a_polycrystal_in_km/s": 5.0, "Debye_mean_of_the_sound_speeds_in_km/s": 5.46, "highest_sound_speed_in_any_direction_in_km/s": 10.33, "lowest_sound_speed_in_any_direction_in_km/s": 2.91, "acoustic_impedance_of_a_polycrystal_in_MRayl": 45.9, "Debye_temperature_from_the_elastic_constants_in_K": 772, "least_lattice_thermal_conductivity_at_300_K_by_Cahill's_model_in_W/(m_K)": 1.62, "lattice_thermal_conductivity_at_300_K_by_Slack's_formula_in_W/(m_K)": null}, "structure": {"cell": {"a": 4.393, "c": 2.908}, "sites": [["Cr", "2a", 0, 0, 0], ["O", "4f", 0.3026, 0.3026, 0]], "relaxed_in": "r²SCAN+D3", "starting_structure": "a measured one from the Crystallography Open Database"}, "notes_on_the_results": {"notes": ["Sound, from the elastic constants by the DFT code's r²SCAN+D3: in a polycrystal 9.24 km/s lengthwise and 5.00 in shear, from a bulk modulus of 259 GPa, a shear modulus of 124 GPa and a density of 4.97 g/cm³. Its acoustic impedance is 45.9 MRayl.", "The three waves' speeds in km/s are 8.07, 7.08 and 5.39 along a; 10.16, 5.39 and 5.39 along c. Over all directions they range from 2.91 to 10.33.", "Debye temperature: 772 K, from a mean speed of 5.46 km/s, which is over the single crystal's directions and weights the slowest waves most.", "Cahill's model gives 1.62 W/(m K) at 300 K for the conductivity that its lattice would have as a glass, which is roughly the least that it could have.", "In r²SCAN+D3 it is a metal, whose electrons carry and scatter heat, so Slack's estimate is left out."]}, "run_times": {"this_calculation": ["r²SCAN+D3 relaxation in a fixed cell for the elastic constants, 5 runs (6 atoms, 5,888 k-points, spin-polarised): from 37 s (3 steps) to 5.0 min (5 steps) on 16 vCPUs, summing to 11 min."]}}